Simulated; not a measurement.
{"formula": "ZnNiSnF6", "space_group": "P312", "property": "band gap and magnetic moments under pressure", "method": {"name": "r²SCAN+U (U = 2.4 eV on Ni), from cells of slightly less and more volume with the shape and atoms relaxed, at 0 K", "program": "dft", "known_error": "In our tests of r²SCAN on nine mostly stiff crystals without moments, the gap's dE/d ln V was on average 1.0 eV from the measured one and its dE/dP 7 meV per GPa, though a soft crystal's error per GPa can be many times that, and those tests say nothing of a magnet's slopes."}, "notes": ["The slopes leave out spin–orbit coupling, which can change them.", "The remaining notes are on the crystal's structure and ground state.", "In our tests on five chlorides and bromides, the gap in r²SCAN with a U was up to 1.5 eV too narrow. We have tested no fluoride, whose gap may be several eV too narrow.", "r²SCAN+U can choose the wrong magnetic order, or give one to a crystal that really has none."], "structure": {"cell": {"a": 5.299, "c": 5.13}, "sites": [["Zn", "1a", 0, 0, 0], ["Ni", "1c", "1/3", "2/3", 0], ["Sn", "1f", "2/3", "1/3", 0.5], ["F", "6l", 0.0306, 0.3365, 0.7852]], "relaxed_in": "r²SCAN+U (U = 2.4 eV on Ni)", "starting_structure": "a calculated one from the Alexandria database"}, "values": {"gap_slope_with_pressure_meV_per_GPa": -61.6, "gap_slope_with_log_volume_eV": 4.7, "least_direct_gap_slope_with_log_volume_eV": 4.54, "log_moment_slope_with_log_volume": 0.0, "hydrostatic_bulk_modulus_GPa": 76.3}, "ground_state": {"method": "r²SCAN+U", "program": "dft", "energy_above_hull_meV_per_atom": 49, "band_gap_eV": 3.73, "band_gap_with_spin_orbit_eV": 3.69, "magnetic_order": "antiferromagnetic"}, "notes_on_the_results": {"notes": ["With 2% less and more volume (steps of 0.02 in ln V), and the shape and atoms relaxed, in the same magnetic order, the pressure changes by +1.57 and −1.48 GPa, which is a bulk modulus of 76.3 GPa. Each 1% of volume changes a by 0.18% and c by 0.65%.", "The r²SCAN+U gap changes by −94 meV when squeezed and by +94 meV when stretched, so dE/d ln V is 4.70 eV and dE/dP is −61.6 meV per GPa.", "The least direct gap changes by −91 meV when squeezed and by +91 meV when stretched, so its dE/d ln V is 4.54 eV and its dE/dP is −59.5 meV per GPa.", "The integral of the spin density's size, which is 0.23 μB per atom, changes by +0.01% when squeezed and by −0.01% when stretched, so d ln m/d ln V is 0.00."]}, "run_times": {"this_property": ["r²SCAN+U relaxation in a fixed cell, 9 runs (18 atoms, 175 k-points, spin-polarised): from 31 s (1 step) to 59 s (5 steps) on 16 vCPUs (AMD EPYC), summing to 6.5 min.", "r²SCAN+U single point with band energies, 3 runs (18 atoms, 175 k-points, bands at 65 k-points, spin-polarised): 33 to 39 s each on 16 vCPUs (AMD EPYC), summing to 1.8 min.", "Together these used 2.2 vCPU-hours."]}}